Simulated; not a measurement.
{"formula": "La2Y3N4", "space_group": "C2/m", "property": "plasma frequency and Fermi velocity", "method": {"name": "r²SCAN", "program": "The DFT code and BoltzTraP2 26.3.1", "known_error": "In our tests on 28 metals, its plasma frequencies missed the measured ones by 13% in the median and were mostly too high, most of all in the magnets Fe and FeSn, at 1.7 and 2.6 times the measured."}, "notes": ["BoltzTraP2 interpolated the bands from 3981 irreducible k-points. The sums over the Fermi surface are at 300 K, without spin–orbit coupling. The plasma frequency is Drude's, unscreened. All electrons are taken to have one mean free path λ, which isn't calculated. Correlations that make electrons heavier are left out.", "These are the figures of the magnetic order that is given, and can change much with that order."], "structure": {"cell": {"a": 11.658, "b": 3.494, "c": 8.834, "beta": 116.16}, "sites": [["La", "4i", 0.4017, 0, 0.6099], ["Y", "2a", 0, 0, 0], ["Y", "4i", 0.2161, 0, 0.8249], ["N", "4i", 0.1886, 0, 0.2814], ["N", "4i", 0.3919, 0, 0.0891]], "relaxed_in": "r²SCAN", "starting_structure": "a calculated one from the Alexandria database"}, "values": {"plasma_frequency_eV": 2.77, "rms_fermi_velocity_1e5_m_per_s": 5.12, "resistivity_times_mean_free_path_1e-16_ohm_m2": 34.7, "lowest_plasma_frequency_eV": 2.14, "highest_plasma_frequency_eV": 3.11, "resistivity_times_mean_free_path_along_best_axis_1e-16_ohm_m2": 26.1, "resistivity_times_mean_free_path_along_worst_axis_1e-16_ohm_m2": 57.3}, "ground_state": {"method": "r²SCAN", "program": "dft", "energy_above_hull_meV_per_atom": 92, "magnetic_order": "antiferromagnetic"}, "notes_on_the_results": {"notes": ["The plasma frequency is 3.11 eV along b, 2.96 at 8° from the normal to the ab plane and 2.14 at 8° from a, with a root mean square of 2.77. On their own k-mesh, these sums have 0.20 states per eV and atom at the Fermi level.", "The resistivity times λ is 26.1 × 10⁻¹⁶ Ω m² along b, 32.4 at 6° from the normal to the ab plane and 57.3 at 6° from a, with a harmonic mean of 34.7.", "The remaining notes are on the crystal's structure and ground state.", "Each spin is spread over several atoms or lies between them. The spin density's absolute value adds up to 1.72 μB per formula unit, and the moments within atomic spheres, without their signs, to 0.38. The state that counts as parallel spins has a net moment of 1.67 μB per formula unit. DFT often gives a metal weak moments that the real one lacks, so this one's may not be real."]}, "run_times": {"this_property": ["r²SCAN single point with band energies (18 atoms, 300 k-points, bands at 80 k-points, spin-polarised): 5.2 min on 4 vCPUs (Intel Xeon).", "r²SCAN single point with band energies, 15 runs (18 atoms, 300 k-points, spin-polarised): from 1.8 min to 4.8 min (both of those: bands at 455 k-points) on 16 vCPUs (Intel Xeon), summing to 48 min.", "BoltzTraP2, band interpolation and Boltzmann transport, 4 runs (18 atoms): from 5 s (8 bands, 80 irreducible k-points) to 14 s (10 bands, 1,366 irreducible k-points) on 4 vCPUs (AMD EPYC), summing to 33 s.", "BoltzTraP2, band interpolation and Boltzmann transport (18 atoms, 10 bands, 3,981 irreducible k-points): 37 s on 32 vCPUs (Intel Xeon).", "Together these used 14 vCPU-hours."]}}